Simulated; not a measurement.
{"formula": "NbFeGe", "space_group": "P4/nmm", "property": "electric field gradients and quadrupole couplings", "method": {"name": "r²SCAN", "program": "dft", "known_error": "In our tests on 74 crystals, none a known magnet or with a U, 83 quadrupole couplings lay typically 10% from the measured ones, but small ones can be far off, and in four salts with nearly degenerate d orbitals Fe's Mössbauer splittings were mostly 1.6 to 3 times too large."}, "notes": ["The gradients are for atoms at rest. Vzz is the tensor's principal value of largest size. A coupling is the size of eQVzz/h, for the isotope's tabulated quadrupole moment Q (Stone, IAEA, INDC(NDS)-0833, 2021).", "The gradients are those of the magnetic state, whose order, uneven filling of the orbitals or slight distortion can give a site a gradient or an asymmetry that the structure's symmetry forbids. Where it makes a site's atoms differ, the largest is given. An NQR line leaves out the hyperfine field of that order, which would split it.", "The remaining notes are on the crystal's structure and ground state.", "r²SCAN can give a metal moments that are too large, or that the real one lacks, and can choose the wrong order."], "caution": "Some of these results are doubtful; see the notes after them.", "structure": {"origin_choice": 2, "cell": {"a": 3.586, "c": 6.947}, "sites": [["Nb", "2c", 0.25, 0.25, 0.3661], ["Fe", "2a", 0.75, 0.25, 0], ["Ge", "2c", 0.25, 0.25, 0.7516]], "relaxed_in": "r²SCAN", "starting_structure": "a calculated one from the Alexandria database"}, "values": {"sites": {"Nb": {"Vzz_1e21_V_per_m2": -3.24, "asymmetry": 0.0, "Vzz_axis": "along c (towards a neighbouring Ge)", "isotope": "93Nb", "quadrupole_coupling_size_MHz": 25.1, "highest_NQR_line_MHz": 4.18}, "Fe": {"Vzz_1e21_V_per_m2": 3.4, "asymmetry": 0.0}, "Ge": {"Vzz_1e21_V_per_m2": -0.46, "asymmetry": 0.0, "isotope": "73Ge", "quadrupole_coupling_size_MHz": 2.16, "highest_NQR_line_MHz": 0.359}}}, "ground_state": {"method": "r²SCAN", "program": "dft", "energy_above_hull_meV_per_atom": 0, "magnetic_order": "antiferromagnetic"}, "notes_on_the_results": {"notes": ["By Löwdin's projections, Nb's d orbitals hold 4.41 electrons, and dxy + dx²−y² − (dxz + dyz)/2 − dz² is −0.10, with z along the axis of Vzz. These counts move charge from anions to cations, so they compare only between sites with like neighbours, and to about 0.03 electron. A positive imbalance makes Vzz more positive, but uneven p orbitals, which aren't counted, often outweigh it.", "At Fe and Ge, a coarser mesh of k-points may change the gradient by up to a quarter, or by 0.04 × 10²¹ V/m² where it is small."]}, "run_times": {"this_property": ["r²SCAN single point with electric field gradients, 2 runs (12 atoms, spin-polarised): 7 s (484 k-points) and 11 s (1,014 k-points) on 16 vCPUs (AMD EPYC).", "r²SCAN single point (12 atoms, 484 k-points, spin-polarised): 10 s on 16 vCPUs (AMD EPYC).", "Together these used 7.5 vCPU-minutes."]}}